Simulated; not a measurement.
{"formula": "YPtIn", "space_group": "P-62m", "property": "surface energy and work function", "of": {"face": "(1 1 -2 1)", "terminations": ["PtIn, with Y at 0.48 Å beneath it as cut", "2 Pt, with 2 Y at 0.25 Å beneath it as cut"]}, "method": {"name": "r²SCAN on a slab", "program": "dft", "known_error": "In our r²SCAN tests, work functions were 0.2 eV too low on average and up to 0.7 (37 faces of 16 crystals), and five elements' mean surface energies within 21% of measurement; compounds' are untested."}, "notes": ["The surface stress is rough: in our test on one face of a metal, it went from 0.8 to 1.9 N/m with the mesh and the thickness.", "The slab's two sides differ, so its energy and stress are their means, and any pair of numbers is in the order of the terminations.", "The slab is bare and stoichiometric. A learned potential (PET-OMat) chose its cut and starting positions, from which r²SCAN relaxed it, with its middle held. A reconstruction may have been missed, and no other thickness was tried.", "The values leave out spin–orbit coupling."], "caution": "The crystal's structure or ground state is in some doubt; see the notes after the results.", "values": {"mean_surface_energy_J_per_m2": 1.17, "work_function_eV": [4.08, 3.68], "mean_tensile_surface_stress_averaged_over_directions_N_per_m": 1.3, "outer_atoms_move_out_from_slab_middle_A": [{"Pt": -0.13, "In": 0.12}, {"Pt": -0.28}]}, "structure": {"cell": {"a": 7.642, "c": 3.858}, "sites": [["Y", "3f", 0.4067, 0, 0], ["Pt", "1a", 0, 0, 0], ["Pt", "2d", "1/3", "2/3", 0.5], ["In", "3g", 0.7404, 0, 0.5]], "relaxed_in": "r²SCAN", "starting_structure": "a calculated one from the Materials Project", "slab": {"atoms": 36, "thickness_A": 10.9, "surface_cell": {"a": 8.56, "b": 8.56, "gamma": 101.3}}}, "ground_state": {"method": "r²SCAN", "program": "dft", "energy_above_hull_meV_per_atom": 0, "magnetic_order": "none"}, "notes_on_the_results": {"notes": ["The cut breaks 12.5 Y–In (3.20 to 3.34 Å), 9.7 Y–Pt (3.02 to 3.11 Å) and 7.0 Pt–In (2.77 to 2.87 Å) bonds per nm², for the two new faces together.", "The remaining notes are on the crystal's structure and ground state.", "Learned potentials relaxed some other structures of this formula and put them higher, and DFT didn't calculate them, so one may still be lower."]}, "run_times": {"this_property": ["The learned potential PET-OMat, first guess at the structure, which DFT may not use (9 atoms): 15 s on 4 vCPUs (AMD EPYC).", "The learned potential PET-OMat, screening and relaxations of candidate slabs, 3 runs (at most 112 atoms): from 28 s (1 face) to 2.4 min (11 faces) on 16 vCPUs, summing to 3.7 min.", "r²SCAN relaxation in a fixed cell, 3 runs (cell with vacuum): from 31 s (27 atoms, 25 k-points, 5 steps) to 79 s (36 atoms, 25 k-points, 5 steps) on 16 vCPUs (AMD EPYC), summing to 2.5 min.", "r²SCAN single point, 3 runs (cell with vacuum): from 38 s (27 atoms, 64 k-points) to 2.5 min (36 atoms, 49 k-points) on 16 vCPUs (AMD EPYC), summing to 3.9 min.", "r²SCAN single point, 3 runs (9 atoms): from 40 s (1,088 k-points) to 1.9 min (1,120 k-points) on 4 vCPUs (AMD EPYC), summing to 4.6 min.", "Together these used 3.0 vCPU-hours.", "These runs were for 3 cuts of its faces together."]}}